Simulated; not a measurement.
{"formula": "Sc6Al2O", "space_group": "Fm-3m", "property": "surface energy and work function", "of": {"face": "(1 1 0)", "terminations": ["Sc2Al2O, with 4 Sc at 1.56 Å beneath it as cut", "4 Sc, with Sc2Al2O at 1.56 Å beneath it as cut"]}, "method": {"name": "r²SCAN on a slab", "program": "dft", "known_error": "In our r²SCAN tests on four faces of Fe and Ni, work functions were 0.25 to 1.0 eV too low, and Fe's mean surface energy matched measurement; other magnets' are untested."}, "notes": ["The slab was started in the crystal's magnetic order, and no other was tried at the face.", "The surface stress is rough: in our test on one face of a metal, it went from 0.8 to 1.9 N/m with the mesh and the thickness.", "The cut breaks 21.7 Sc–Al (3.12 to 3.13 Å), 21.7 Sc–Sc (3.10 to 3.14 Å) and 3.6 Sc–O (2.20 Å) bonds per nm², for the two new faces together.", "The slab's two sides differ, so its energy and stress are their means, and any pair of numbers is in the order of the terminations.", "The slab is bare and stoichiometric. A learned potential (PET-OMat) chose its cut and starting positions, from which r²SCAN relaxed it, with its middle held. A reconstruction may have been missed, and no other thickness was tried."], "caution": "The crystal's structure or ground state is in some doubt; see the notes after the results.", "structure": {"cell": {"a": 8.831}, "sites": [["Sc", "24e", 0.2489, 0, 0], ["Al", "8c", 0.25, 0.25, 0.25], ["O", "4a", 0, 0, 0]], "relaxed_in": "r²SCAN", "starting_structure": "a calculated one from the Alexandria database", "slab": {"atoms": 72, "thickness_A": 12.5, "surface_cell": {"a": 10.8, "b": 10.85, "gamma": 70.6}}}, "values": {"mean_surface_energy_J_per_m2": 1.54, "work_function_eV": [3.31, 3.06], "mean_tensile_surface_stress_averaged_over_directions_N_per_m": 1.3, "outer_atoms_move_out_from_slab_middle_A": [{"Sc": 0.13, "Al": -0.24, "O": -0.13}, {"Sc": -0.02}]}, "ground_state": {"method": "r²SCAN", "program": "dft", "energy_above_hull_meV_per_atom": 40, "magnetic_order": "antiferromagnetic", "kind_of_order_is_decided_in_this_method": false}, "notes_on_the_results": {"notes": ["Another cut of this face gives 1.59 J/m², as the mean of its two sides.", "Another cut of this face gives 1.61 J/m².", "The remaining notes are on the crystal's structure and ground state.", "The magnetic order is undecided, since the lowest states are too close to rank with confidence. DFT often gives a metal weak moments that the real one lacks, so this one's may not be real.", "In its magnetic order, a distortion strains the crystal by up to 0.4%, which is averaged out in the structure that is given."]}, "run_times": {"this_property": ["The learned potential PET-OMat, first guess at the structure, which DFT may not use (18 atoms): 10 s on 4 vCPUs (AMD EPYC).", "The learned potential PET-OMat, screening and relaxations of candidate slabs, 4 runs: from 21 s (at most 96 atoms, 1 face) to 66 s (at most 96 atoms, 5 faces) on 16 vCPUs (AMD EPYC), summing to 3.0 min.", "r²SCAN relaxation in a fixed cell, 6 runs (spin-polarised, cell with vacuum): from 31 s (18 atoms, 36 k-points, 4 steps) to 9.5 min (72 atoms, 16 k-points, 6 steps) on 16 vCPUs, summing to 25 min.", "r²SCAN single point, 10 runs (spin-polarised): from 39 s (18 atoms, 81 k-points, cell with vacuum) to 13 min (72 atoms, 30 k-points, cell with vacuum) on 16 vCPUs (AMD EPYC), summing to 38 min.", "Together these used 18 vCPU-hours.", "These runs were for 6 cuts of its faces together."]}}